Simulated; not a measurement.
{"formula": "Sr2Rh2ZnIn", "space_group": "Ibam", "property": "electric field gradients and quadrupole couplings", "method": {"name": "r²SCAN", "program": "dft", "known_error": "In our tests on 74 crystals, 83 quadrupole couplings of various elements lay typically 10% from the measured ones, and within 25% four times in five, though small ones can be far off."}, "notes": ["The gradients are for atoms at rest. Vzz is the tensor's principal value of largest size. A coupling is the size of eQVzz/h, for the isotope's tabulated quadrupole moment Q (Stone, IAEA, INDC(NDS)-0833, 2021).", "Spin–orbit coupling is left out, which can move the gradients at and beside In. In our tests it moved some heavy elements' by next to nothing, and Bi's in Bi₂Se₃ by over half."], "caution": "Some of these results are doubtful; see the notes after them.", "structure": {"cell": {"a": 6.278, "b": 14.465, "c": 6.287}, "sites": [["Sr", "8j", 0.2425, 0.1714, 0], ["Rh", "8j", 0.2324, 0.9021, 0], ["Zn", "4a", 0, 0, 0.25], ["In", "4b", 0.5, 0, 0.25]], "relaxed_in": "r²SCAN", "starting_structure": "a calculated one from the Alexandria database"}, "values": {"sites": {"Sr": {"Vzz_1e21_V_per_m2": 0.39, "asymmetry": 0.34, "isotope": "87Sr", "quadrupole_coupling_size_MHz": 2.91, "highest_NQR_line_MHz": 0.48}, "Rh": {"Vzz_1e21_V_per_m2": -1.72, "asymmetry": 0.94}, "Zn": {"Vzz_1e21_V_per_m2": 0.56, "asymmetry": 0.0, "isotope": "67Zn", "quadrupole_coupling_size_MHz": 1.67, "highest_NQR_line_MHz": 0.5}, "In": {"Vzz_1e21_V_per_m2": 2.08, "asymmetry": 0.55, "Vzz_axis": "along c", "isotope": "115In", "quadrupole_coupling_size_MHz": 38.8, "highest_NQR_line_MHz": 6.3}}}, "ground_state": {"method": "r²SCAN", "program": "dft", "energy_above_hull_meV_per_atom": 89, "magnetic_order": "none"}, "notes_on_the_results": {"notes": ["By Löwdin's projections, In's p orbital along the axis of Vzz holds 0.63 electrons, and the two across it 0.74 each on average. These counts move charge from anions to cations, so they compare only between sites with like neighbours, and to about 0.03 electron. So small an imbalance says little about the gradient.", "At Sr, Rh and Zn, a coarser mesh of k-points may change the gradient by up to a quarter, or by 0.04 × 10²¹ V/m² where it is small.", "Where the asymmetry is near 1, Vzz's sign and axis say little."]}, "run_times": {"this_property": ["r²SCAN single point with electric field gradients, 2 runs (12 atoms): 11 s (600 k-points) and 17 s (320 k-points) on 16 vCPUs.", "r²SCAN single point (12 atoms, 320 k-points): 10 s on 16 vCPUs (AMD EPYC).", "Together these used 10 vCPU-minutes."]}}